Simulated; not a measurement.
{"formula": "Lu4CoB13", "space_group": "P4/mnc", "property": "plasma frequency and Fermi velocity", "method": {"name": "r²SCAN", "program": "The DFT code and BoltzTraP2 26.3.1", "known_error": "In our tests on 28 metals, its plasma frequencies missed the measured ones by 13% in the median and were mostly too high, most of all in the magnets Fe and FeSn, at 1.7 and 2.6 times the measured."}, "notes": ["BoltzTraP2 interpolated the bands from 1000 irreducible k-points. The sums over the Fermi surface are at 300 K, without spin–orbit coupling. The plasma frequency is Drude's, unscreened. All electrons are taken to have one mean free path λ, which isn't calculated. Correlations that make electrons heavier are left out.", "The remaining notes are on the crystal's structure and ground state.", "r²SCAN puts the magnetic metals Cr, Fe and Co too low in energy beside many of their compounds, so one that has been made can seem unstable, most of all where that element is among its competing phases."], "caution": "The crystal's structure or ground state is in some doubt; see the notes after the results.", "structure": {"cell": {"a": 7.193, "c": 6.721}, "sites": [["Lu", "8h", 0.1849, 0.3197, 0], ["Co", "2a", 0, 0, 0], ["B", "2b", 0, 0, 0.5], ["B", "8g", 0.0895, 0.5895, 0.25], ["B", "16i", 0.039, 0.8288, 0.2534]], "relaxed_in": "r²SCAN", "starting_structure": "a measured one from the Crystallography Open Database"}, "values": {"plasma_frequency_eV": 2.63, "rms_fermi_velocity_1e5_m_per_s": 3.31, "resistivity_times_mean_free_path_1e-16_ohm_m2": 25.8, "lowest_plasma_frequency_eV": 2.41, "highest_plasma_frequency_eV": 3.01, "resistivity_times_mean_free_path_along_best_axis_1e-16_ohm_m2": 21.1, "resistivity_times_mean_free_path_along_worst_axis_1e-16_ohm_m2": 29.0}, "ground_state": {"method": "r²SCAN", "program": "dft", "energy_above_hull_meV_per_atom": 100, "magnetic_order": "none"}, "notes_on_the_results": {"notes": ["The plasma frequency is 2.41 eV in the ab plane and 3.01 along c, with a root mean square of 2.63. On their own k-mesh, these sums have 0.23 states per eV and atom at the Fermi level.", "The resistivity times λ is 29.0 × 10⁻¹⁶ Ω m² in the ab plane and 21.1 along c, with a harmonic mean of 25.8.", "The remaining notes are on the crystal's structure and ground state.", "Its volume ends 9% smaller and its cell's c ends 11% shorter than in the measured structure from which it began, which is beyond the usual error."]}, "run_times": {"this_property": ["r²SCAN single point with band energies, 11 runs (36 atoms, 128 k-points): from 15 s (bands at 36 k-points) to 75 s (bands at 320 k-points) on 16 vCPUs (AMD EPYC), summing to 8.7 min.", "BoltzTraP2, band interpolation and Boltzmann transport, 5 runs (36 atoms): from 2 s (7 bands, 70 irreducible k-points) to 10 s (7 bands, 1,000 irreducible k-points) on 4 vCPUs (AMD EPYC), summing to 20 s.", "Together these used 2.3 vCPU-hours."]}}